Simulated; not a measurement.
{"formula": "Re2P", "space_group": "Pnma", "property": "the elastic constants, and the bulk, shear and Young's moduli, in a hybrid", "method": {"name": "small strains in a hybrid, starting from the crystal as relaxed in B3LYP", "program": "dft", "run_in": "B3LYP", "as_run": ["The DFT code strained the relaxed crystal in B3LYP. Its stresses are corrected for a coarse k-mesh by runs of r²SCAN. r²SCAN has next to no gap there, so a second coarse mesh checks that correction. With unscreened exchange a metal's shear constants may be further off."], "in_general": "The crystal is strained slightly along each independent direction, in the hybrid that relaxed it and its own magnetic order. Each cell's atoms are relaxed on a coarse k-mesh, and r²SCAN's change of stress on a fine one corrects for that, except in a magnetic or correlated insulator, or where a strain nearly closes r²SCAN's gap. The moduli are Hill's means at 0 K. The DFT code relaxes the crystal and each strained cell's atoms, and gives the stresses. Our own scripts combine them and fit the constants.", "caveats": ["Those differ slightly, which adds to the error of any difference between the runs, and can by itself fail a check."]}, "caution": "Some of these results are doubtful; see the notes after them.", "values": {"bulk_modulus_in_GPa": 291, "shear_modulus_in_GPa": 183, "Young's_modulus_in_GPa": 454}, "structure": {"cell": {"a": 5.553, "b": 2.981, "c": 10.185}, "sites": [["Re", "4c", 0.1495, 0.25, 0.2121], ["Re", "4c", 0.175, 0.25, 0.935], ["P", "4c", 0.1001, 0.25, 0.6018]], "relaxed_in": "B3LYP", "starting_structure": "a measured one from the Crystallography Open Database"}, "notes_on_the_results": {"notes": ["The DFT code strained the relaxed crystal in B3LYP. Its stresses are corrected for a coarse k-mesh by runs of r²SCAN. r²SCAN has next to no gap there, so a second coarse mesh checks that correction. With unscreened exchange a metal's shear constants may be further off.", "Elastic constants in GPa (atoms relaxed under strains of about 2%, x along a and y in the plane of a and b): C₁₁ = 638, C₁₂ = 189, C₁₃ = 182, C₂₂ = 502, C₂₃ = 155, C₃₃ = 462, C₄₄ = 199, C₅₅ = 183, C₆₆ = 179.", "A polycrystal, by Hill's mean: bulk modulus 291 GPa, shear modulus 183 GPa, Young's modulus 454 GPa, Poisson's ratio 0.24.", "With 120 k-points on the coarse mesh in place of 72, the bulk and shear moduli are 291 and 181 GPa, and single strains' stiffnesses move by up to 5%.", "Held at B3LYP's lattice and not its own, and with its atoms relaxed, r²SCAN gives a bulk modulus of 274 GPa and a shear modulus of 179 GPa."], "on_the_method": {"caveats": ["With 120 k-points on the coarse mesh in place of 72, the bulk and shear moduli are 291 and 181 GPa, and single strains' stiffnesses move by up to 5%."]}}, "run_times": {"this_calculation": ["r²SCAN relaxation in a fixed cell for the elastic constants, 7 runs (12 atoms, 1,254 k-points): from 78 s to 2.5 min (both of those: 6 steps) on 16 vCPUs, summing to 12 min.", "B3LYP relaxation in a fixed cell for the elastic constants, 6 runs (12 atoms, 72 k-points): from 3.6 min (6 steps) to 5.4 min (7 steps) on 16 vCPUs (AMD EPYC), summing to 27 min.", "r²SCAN single point for the elastic constants, 12 runs (12 atoms): from 8 s (72 k-points) to 15 s (120 k-points) on 4 vCPUs (AMD EPYC), summing to 2.2 min.", "r²SCAN single point for the elastic constants, 6 runs (12 atoms, 1,254 k-points): 14 to 39 s each on 16 vCPUs, summing to 2.4 min.", "B3LYP single point for the elastic constants, 6 runs (12 atoms, 120 k-points): 73 s to 2.4 min each on 16 vCPUs, summing to 10 min.", "Together these used 14 vCPU-hours."]}}